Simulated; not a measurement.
{"formula": "TaMnSi", "space_group": "P-62m", "property": "Bader charges", "method": {"name": "r²SCAN, with Bader's analysis of the density", "program": "our DFT code", "known_error": "In our tests on over 100 crystals, our DFT code's and VASP's mean charges of an element differed by 0.01 e in the median, and by about 0.3 e at most, in perchlorates, where our DFT code's match a calculation with all the electrons."}, "notes": ["Sites are numbered by element in the order of the structure's list, and are given only where an element's atoms differ by 0.05 e or more.", "A Bader charge is not an oxidation state: in a salt it's usually smaller, and in an alloy it also counts how the atoms share the space.", "Our own script averages the atoms' charges, and gives any maximum of the density on a bond between two like atoms of a non-metal or metalloid to those atoms.", "Electrons between the atoms, as in an electride, count as an atom's unless the density has a maximum there.", "The values leave out spin–orbit coupling.", "The remaining notes are on the crystal's structure and ground state.", "A real form can lie above another if it is made at high pressure or temperature. DFT can also misrank two forms, as r²SCAN puts rutile above anatase, and hcp Co above bcc.", "A non-collinear magnetic order, of which none was calculated, may be lower.", "r²SCAN can give a metal moments that are too large, or that the real one lacks, and can choose the wrong order."], "caution": "The crystal's structure or ground state is in some doubt; see the notes after the results.", "values": {"mean_charges_e": {"Ta": 1.05, "Mn": 0.13, "Si": -1.18}, "charges_of_unlike_sites_e": {"Si1": -0.97, "Si2": -1.28}, "mean_basin_volumes_Å3": {"Ta": 14.4, "Mn": 11.7, "Si": 15.9}}, "structure": {"cell": {"a": 6.442, "c": 3.516}, "sites": [["Ta", "3f", 0.4114, 0, 0], ["Mn", "3g", 0.7502, 0, 0.5], ["Si", "1a", 0, 0, 0], ["Si", "2d", "1/3", "2/3", 0.5]], "relaxed_in": "r²SCAN", "starting_structure": "a calculated one from the Materials Project"}, "ground_state": {"method": "r²SCAN", "program": "our DFT code", "energy_above_hull_meV_per_atom": 24, "magnetic_order": "antiferromagnetic"}, "notes_on_the_results": {"notes": ["The remaining notes are on the crystal's structure and ground state.", "The crystal lies 24 meV per atom above another structure of this formula, one built by analogy with a form of TaFeSi, in space group Pnma.", "In its magnetic order, a distortion shifts atoms by up to 0.02 Å, which is averaged out in the structure that is given."]}, "run_times": {"this_property": ["Our DFT code, r²SCAN single point with Bader charges (18 atoms, 448 k-points, spin-polarised): 93 s on 16 vCPUs (AMD EPYC)."]}}